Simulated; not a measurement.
{"formula": "NiB2O4", "space_group": "C2/c", "property": "band gap", "method": {"name": "HSE06, without phonons or spin–orbit coupling", "program": "dft", "known_error": "In our tests on 44 magnetic insulators of 3d metals, HSE06 missed the measured gap, mostly an edge of absorption, by 0.7 eV on average, and was usually too wide."}, "notes": ["Whether the gap is direct is judged in the zone of the magnetic cell, which is twice as large as the crystal's primitive cell and folds its bands.", "Excitations within a partly filled d shell can absorb light far below this gap.", "The remaining notes are on the crystal's structure and ground state.", "The measured crystal that matches it was made under high pressure, and may be only metastable at normal pressure.", "r²SCAN+U can choose the wrong magnetic order, or give one to a crystal that really has none."], "structure": {"cell": {"a": 9.259, "b": 5.526, "c": 4.424, "beta": 108.32}, "sites": [["Ni", "4e", 0, 0.1528, 0.25], ["B", "8f", 0.1851, 0.3923, 0.872], ["O", "8f", 0.1372, 0.4096, 0.5299], ["O", "8f", 0.1443, 0.1498, 0.9806]], "relaxed_in": "r²SCAN+U (U = 2.4 eV on Ni)", "starting_structure": "a measured one from the Crystallography Open Database"}, "values": {"band_gap_eV": 5.34, "gap_type": "indirect", "least_direct_gap_eV": 5.38, "sizes_of_the_largest_moments_within_atomic_spheres_μB": {"Ni": 1.73}}, "ground_state": {"method": "r²SCAN+U", "program": "dft", "energy_above_hull_meV_per_atom": 0, "band_gap_eV": 4.05, "magnetic_order": "antiferromagnetic"}, "run_times": {"this_property": ["HSE06 single point with band energies (28 atoms, 30 k-points, bands at 3 k-points, spin-polarised): 4.7 min on 16 vCPUs (Intel Xeon)."]}}